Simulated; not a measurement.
{"formula": "YInS2", "space_group": "R3m", "property": "large polarons", "method": {"name": "r²SCAN+rVV10, by Fröhlich's model and Feynman's solution of it, from the band masses, the Born charges and the vibrations at Γ, with the response to a field in r²SCAN", "program": "dft", "known_error": "In our tests on six simple semiconductors and halides, the electrons' coupling lay within 20% of the value that follows from measurements in five (listed by Devreese, arXiv:cond-mat/0004497) and was half of it in CuCl (whose measured phonon we took from memory), and holes, edges of d or f bands and compounds of Pb, Bi or Po weren't tested."}, "notes": ["Spin–orbit coupling is left out. Where an edge is made of the levels of In, other than s levels, it can change that carrier's mass severalfold, and the other values change with the mass.", "Masses are in electron masses, at the polar phonons' energy from each band edge, and α is the Fröhlich coupling. The model leaves out short-range forces, which can trap a carrier whatever its α.", "Here k is in the reciprocal vectors of the cell that is given."], "caution": "Some of these results are doubtful; see the notes after them.", "structure": {"cell": {"a": 3.946, "c": 22.658}, "sites": [["Y", "3a", 0, 0, 0], ["In", "3a", 0, 0, 0.1708], ["S", "3a", 0, 0, 0.3986], ["S", "3a", 0, 0, 0.5976]], "relaxed_in": "r²SCAN+rVV10", "starting_structure": "a calculated one from the Alexandria database"}, "values": {"electron_frohlich_coupling": 1.86, "electron_polaron_binding_meV": 49, "electron_polaron_mass_m_e": 0.79, "hole_frohlich_coupling": 1.46, "hole_polaron_binding_meV": 37, "hole_polaron_mass_m_e": 0.45, "mean_longitudinal_polar_phonon_meV": 25}, "ground_state": {"method": "r²SCAN+rVV10", "program": "dft", "energy_above_hull_meV_per_atom": 84, "magnetic_order": "none"}, "notes_on_the_results": {"notes": ["ε∞ is 7.98 and ε₀ is 39.8, and 1/ε∞ − 1/ε₀, as a mean over directions, is 0.0989. The longitudinal polar modes that screen most lie between 10 and 38 meV. One mean stands for them only roughly.", "Electrons, at the zone-boundary point k = (0, 0.5, 1): the conductivity mass is 0.51, and α uses ⟨√m⟩² = 0.60. Summed over the polar modes, α is 1.86, and with a mean phonon of 26 meV the length √(ħ/2mω) is 15.7 Å. The polaron is bound by 48.6 meV, and its mass is 0.79. With the band's anisotropy, the coupling is taken to add to the polaron's mass as α = 2.26 would in a round band. By direction and band, the masses run from about 0.25 to 1.7 or more, so one mass stands for them only roughly.", "Holes, at the zone-boundary point k = (0, 0, 1.5): the conductivity mass is 0.33, and α uses ⟨√m⟩² = 0.37. Summed over the polar modes, α is 1.46, and with a mean phonon of 25 meV the length √(ħ/2mω) is 20.3 Å. The polaron is bound by 37.5 meV, and its mass is 0.45. With the band's anisotropy, the coupling is taken to add to the polaron's mass as α = 1.65 would in a round band. By direction and band, the masses run from about 0.18 to 0.58 or more, so one mass stands for them only roughly.", "With so narrow a calculated gap, ε∞ and a light band's mass can be far off, and the polarons' values with them.", "The remaining notes are on the crystal's structure and ground state.", "Another structure of this formula, one built by analogy with a form of TlYS₂, in space group R-3m, lies 19 meV per atom below the crystal.", "At its size, the gap in r²SCAN+rVV10 is typically 20 to 40% too narrow, by our tests, and can be under half the real one."]}, "run_times": {"this_property": ["r²SCAN+rVV10 finite-difference Γ-point phonons with their ground state (4 atoms, 196 k-points): 21 s on 16 vCPUs (Intel Xeon).", "r²SCAN DFPT permittivity and Born charges with their ground state (4 atoms, 196 k-points, further k-points of its own for the field's response): 68 s on 4 vCPUs (Intel Xeon).", "r²SCAN+rVV10 single point with band energies, 4 runs (4 atoms, 100 k-points): from 6 s (bands at 11 k-points) to 28 s (bands at 98 k-points) on 4 vCPUs (Intel Xeon), summing to 63 s.", "Together these used 14 vCPU-minutes."]}}